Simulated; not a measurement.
{"formula": "Dy2Pd2In", "space_group": "P4/mbm", "property": "surface energy and work function", "of": {"face": "(1 0 0)", "termination": "half a plane of In, with Pd at 0.98 Å beneath it as cut"}, "method": {"name": "r²SCAN on a slab", "program": "our DFT code", "known_error": "In our r²SCAN tests, work functions were 0.2 eV too low on average and up to 0.7 (37 faces of 16 crystals), and five elements' mean surface energies within 21% of measurement; compounds' are untested."}, "notes": ["The surface stress is rough: in our test on one face of a metal, it went from 0.8 to 1.9 N/m with the mesh and the thickness.", "The cut leaves half of one plane on each side, and a face that ends in a whole plane can have very different values.", "The cut breaks 14.2 Dy–In (3.38 Å), 14.2 Dy–Pd (2.98 Å), 7.1 Pd–In (3.03 Å) and 3.5 Pd–Pd (2.78 Å) bonds per nm², for the two new faces together.", "The slab is bare and stoichiometric. A learned potential (PET-OMat) chose its cut and starting positions, from which r²SCAN relaxed it. A reconstruction may have been missed, and no other thickness was tried.", "The remaining notes are on the crystal's structure and ground state.", "Dy is calculated as trivalent, with its 4f electrons held in the core, so their moment and levels are left out. Its PAW file is pslibrary's, regenerated with an added f projector that was set by agreement with VASP."], "caution": "The crystal's structure or ground state is in some doubt; see the notes after the results.", "structure": {"cell": {"a": 7.695, "c": 3.665}, "sites": [["Dy", "4g", 0.1741, 0.6741, 0], ["Pd", "4h", 0.3724, 0.8724, 0.5], ["In", "2b", 0, 0, 0.5]], "relaxed_in": "r²SCAN", "starting_structure": "a calculated one from the Materials Project", "slab": {"atoms": 40, "thickness_A": 15.4, "surface_cell": {"a": 3.67, "b": 15.39, "gamma": 90.0}}}, "values": {"surface_energy_J_per_m2": 1.33, "work_function_eV": 3.91, "tensile_surface_stress_averaged_over_directions_N_per_m": 0.6, "outer_atoms_move_out_from_slab_middle_A": {"In": -0.27}}, "ground_state": {"method": "r²SCAN", "program": "our DFT code", "energy_above_hull_meV_per_atom": 0, "magnetic_order_without_4f_moments": "none"}, "notes_on_the_results": {"notes": ["Another cut of this face gives 1.34 J/m², as the mean of its two sides.", "The remaining notes are on the crystal's structure and ground state.", "Learned potentials relaxed some other structures of this formula and put them higher, and DFT didn't calculate them, so one may still be lower."]}, "run_times": {"this_property": ["The learned potential PET-OMat, first guess at the structure, which DFT may not use (10 atoms): 9 s on 4 vCPUs (AMD EPYC).", "The learned potential PET-OMat, screening and relaxations of candidate slabs, 3 runs (at most 112 atoms): from 49 s (1 face) to 3.4 min (10 faces) on 16 vCPUs (AMD EPYC), summing to 5.2 min.", "Our DFT code, r²SCAN relaxation in a fixed cell, 6 runs (cell with vacuum): from 44 s (20 atoms, 50 k-points, 5 steps) to 5.0 min (60 atoms, 20 k-points, 5 steps) on 16 vCPUs (AMD EPYC), summing to 11 min.", "Our DFT code, r²SCAN single point, 11 runs: from 17 s (10 atoms, 1,080 k-points) to 3.3 min (60 atoms, 45 k-points, cell with vacuum) on 16 vCPUs (AMD EPYC), summing to 12 min.", "Together these used 7.3 vCPU-hours.", "These runs were for 6 cuts of its faces together."]}}